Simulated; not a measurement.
{"formula": "Li3Ta7O19", "space_group": "P6_3/m", "property": "infrared spectrum", "method": {"name": "r²SCAN, from the harmonic vibrations at Γ and the Born charges", "program": "dft", "known_error": "In our tests of r²SCAN on 200 measured infrared and Raman lines of 41 crystals, half of the frequencies were within 1.6% and nine in ten within 7%, soft ones worst, but no intensity was compared with a measurement."}, "notes": ["By symmetry, the optical modes are 13Ag + 12E1g + 13E2g, seen in Raman spectra alone; 15Au + 16E1u, seen in infrared spectra alone; and 12Bg + 17Bu + 16E2u, seen in neither.", "Only a few kinds of bond are examined in naming a mode's motion, so it may also stretch others.", "An imaginary frequency means that in r²SCAN the crystal would distort along that vibration.", "The lines are at their harmonic, transverse frequencies, and a negative one is imaginary. Stability away from Γ wasn't calculated. Intensities are areas, averaged over directions and for a mole of the formula as it's written. A relative one has the largest as 100, and is null where symmetry forbids the line. Brackets give the direction of the field that is absorbed. Only the main shares of the kinetic energy are given.", "The values leave out spin–orbit coupling.", "The remaining notes are on the crystal's structure and ground state.", "In a wide-gap oxide of Ti, V, Nb, Ta, Mo or W, the gap in r²SCAN is typically 0 to 15% below the measured edge of absorption, by our tests."], "values": {"infrared_active_lines": 31, "strongest_line_cm-1": null, "as_calculated_for_the_unstable_structure": {"strongest_line_cm-1": 486, "its_intensity_km_per_mol": 7247, "total_intensity_km_per_mol": 47108, "highest_polar_longitudinal_frequency_cm-1": 999, "lines": [{"frequency_cm-1": -209, "symmetry": "E2u", "relative_intensity": null, "raman_active": false, "kinetic_energy": "Li 89%"}, {"frequency_cm-1": -209, "symmetry": "E1u (⊥ c)", "relative_intensity": 17, "raman_active": false, "kinetic_energy": "Li 89%"}, {"frequency_cm-1": -174, "symmetry": "Au (∥ c)", "relative_intensity": 21, "raman_active": false, "kinetic_energy": "Li 85%"}, {"frequency_cm-1": -155, "symmetry": "Bu", "relative_intensity": null, "raman_active": false, "kinetic_energy": "Li 83%"}, {"frequency_cm-1": 42, "symmetry": "E2u", "relative_intensity": null, "raman_active": false, "kinetic_energy": "Ta 89%"}, {"frequency_cm-1": 46, "symmetry": "E2g", "relative_intensity": null, "raman_active": true, "kinetic_energy": "Ta 87%"}, {"frequency_cm-1": 58, "symmetry": "E1g", "relative_intensity": null, "raman_active": true, "kinetic_energy": "Ta 93%"}, {"frequency_cm-1": 67, "symmetry": "E2u", "relative_intensity": null, "raman_active": false, "kinetic_energy": "Ta 73%, Li 22%"}, {"frequency_cm-1": 87, "symmetry": "Bg", "relative_intensity": null, "raman_active": false, "kinetic_energy": "Ta 75%, O 25%"}, {"frequency_cm-1": 99, "symmetry": "E1u (⊥ c)", "relative_intensity": 2, "raman_active": false, "kinetic_energy": "Li 57%, Ta 29%"}, {"frequency_cm-1": 114, "symmetry": "E2u", "relative_intensity": null, "raman_active": false, "kinetic_energy": "Ta 51%, Li 33%, O 16%"}, {"frequency_cm-1": 116, "symmetry": "Au (∥ c)", "relative_intensity": 49, "raman_active": false, "kinetic_energy": "Ta 62%, O 35%"}, {"frequency_cm-1": 120, "symmetry": "E1u (⊥ c)", "relative_intensity": 16, "raman_active": false, "kinetic_energy": "Ta 62%, O 19%, Li 18%"}, {"frequency_cm-1": 123, "symmetry": "E1g", "relative_intensity": null, "raman_active": true, "kinetic_energy": "Ta 94%"}, {"frequency_cm-1": 127, "symmetry": "Ag", "relative_intensity": null, "raman_active": true, "kinetic_energy": "O 64%, Ta 36%"}, {"frequency_cm-1": 127, "symmetry": "Bu", "relative_intensity": null, "raman_active": false, "kinetic_energy": "O 52%, Ta 46%"}, {"frequency_cm-1": 132, "symmetry": "Bu", "relative_intensity": null, "raman_active": false, "kinetic_energy": "Ta 72%, O 24%"}, {"frequency_cm-1": 137, "symmetry": "E2u", "relative_intensity": null, "raman_active": false, "kinetic_energy": "Ta 54%, Li 33%"}, {"frequency_cm-1": 150, "symmetry": "Au (∥ c)", "relative_intensity": 9, "raman_active": false, "kinetic_energy": "Ta 84%, O 15%"}, {"frequency_cm-1": 155, "symmetry": "E2g", "relative_intensity": null, "raman_active": true, "kinetic_energy": "O 58%, Ta 42%"}, {"frequency_cm-1": 156, "symmetry": "E1u (⊥ c)", "relative_intensity": 10, "raman_active": false, "kinetic_energy": "O 70%, Ta 25%"}, {"frequency_cm-1": 157, "symmetry": "Bg", "relative_intensity": null, "raman_active": false, "kinetic_energy": "Ta 92%"}, {"frequency_cm-1": 163, "symmetry": "Ag", "relative_intensity": null, "raman_active": true, "kinetic_energy": "Ta 79%, O 21%"}, {"frequency_cm-1": 164, "symmetry": "Bu", "relative_intensity": null, "raman_active": false, "kinetic_energy": "Ta 51%, O 48%"}, {"frequency_cm-1": 166, "symmetry": "E1g", "relative_intensity": null, "raman_active": true, "kinetic_energy": "Ta 65%, O 35%"}, {"frequency_cm-1": 169, "symmetry": "E2g", "relative_intensity": null, "raman_active": true, "kinetic_energy": "O 67%, Ta 33%"}, {"frequency_cm-1": 173, "symmetry": "E2u", "relative_intensity": null, "raman_active": false, "kinetic_energy": "Ta 45%, O 42%"}, {"frequency_cm-1": 174, "symmetry": "E1u (⊥ c)", "relative_intensity": 7, "raman_active": false, "kinetic_energy": "O 43%, Ta 42%, Li 15%"}, {"frequency_cm-1": 178, "symmetry": "Bg", "relative_intensity": null, "raman_active": false, "kinetic_energy": "O 91%"}, {"frequency_cm-1": 184, "symmetry": "Ag", "relative_intensity": null, "raman_active": true, "kinetic_energy": "O 96%"}, {"frequency_cm-1": 188, "symmetry": "E2u", "relative_intensity": null, "raman_active": false, "kinetic_energy": "O 76%, Ta 19%"}, {"frequency_cm-1": 194, "symmetry": "Bu", "relative_intensity": null, "raman_active": false, "kinetic_energy": "O 63%, Ta 37%"}, {"frequency_cm-1": 198, "symmetry": "Ag", "relative_intensity": null, "raman_active": true, "kinetic_energy": "O 68%, Ta 32%"}, {"frequency_cm-1": 204, "symmetry": "Au (∥ c)", "relative_intensity": 16, "raman_active": false, "kinetic_energy": "O 65%, Ta 31%"}, {"frequency_cm-1": 205, "symmetry": "E1u (⊥ c)", "relative_intensity": 39, "raman_active": false, "kinetic_energy": "Ta 49%, O 42%"}, {"frequency_cm-1": 213, "symmetry": "Bu", "relative_intensity": null, "raman_active": false, "kinetic_energy": "Ta 64%, O 33%"}, {"frequency_cm-1": 225, "symmetry": "Ag", "relative_intensity": null, "raman_active": true, "kinetic_energy": "Ta 66%, O 34%"}, {"frequency_cm-1": 229, "symmetry": "E2g", "relative_intensity": null, "raman_active": true, "kinetic_energy": "O 53%, Ta 47%"}, {"frequency_cm-1": 230, "symmetry": "E1g", "relative_intensity": null, "raman_active": true, "kinetic_energy": "O 97%"}, {"frequency_cm-1": 238, "symmetry": "Bg", "relative_intensity": null, "raman_active": false, "kinetic_energy": "Ta 85%"}, {"frequency_cm-1": 244, "symmetry": "E1u (⊥ c)", "relative_intensity": 55, "raman_active": false, "kinetic_energy": "O 53%, Ta 44%"}, {"frequency_cm-1": 249, "symmetry": "Bu", "relative_intensity": null, "raman_active": false, "kinetic_energy": "O 58%, Li 22%, Ta 20%"}, {"frequency_cm-1": 250, "symmetry": "Au (∥ c)", "relative_intensity": 9, "raman_active": false, "kinetic_energy": "Ta 67%, O 27%"}, {"frequency_cm-1": 253, "symmetry": "E2g", "relative_intensity": null, "raman_active": true, "kinetic_energy": "O 50%, Ta 50%"}, {"frequency_cm-1": 263, "symmetry": "Au (∥ c)", "relative_intensity": 57, "raman_active": false, "kinetic_energy": "O 64%, Ta 24%"}, {"frequency_cm-1": 273, "symmetry": "Au (∥ c)", "relative_intensity": 3, "raman_active": false, "kinetic_energy": "O 55%, Ta 27%, Li 19%"}, {"frequency_cm-1": 275, "symmetry": "E2u", "relative_intensity": null, "raman_active": false, "kinetic_energy": "O 74%, Ta 24%"}, {"frequency_cm-1": 275, "symmetry": "E1g", "relative_intensity": null, "raman_active": true, "kinetic_energy": "O 73%, Ta 27%"}, {"frequency_cm-1": 284, "symmetry": "Ag", "relative_intensity": null, "raman_active": true, "kinetic_energy": "O 56%, Ta 44%"}, {"frequency_cm-1": 284, "symmetry": "Bu", "relative_intensity": null, "raman_active": false, "kinetic_energy": "Ta 51%, O 46%"}, {"frequency_cm-1": 289, "symmetry": "E1u (⊥ c)", "relative_intensity": 9, "raman_active": false, "kinetic_energy": "O 92%"}, {"frequency_cm-1": 299, "symmetry": "Bg", "relative_intensity": null, "raman_active": false, "kinetic_energy": "O 89%"}, {"frequency_cm-1": 303, "symmetry": "Au (∥ c)", "relative_intensity": 1, "raman_active": false, "kinetic_energy": "O 79%"}, {"frequency_cm-1": 307, "symmetry": "Bu", "relative_intensity": null, "raman_active": false, "kinetic_energy": "O 61%, Li 35%"}, {"frequency_cm-1": 308, "symmetry": "E2g", "relative_intensity": null, "raman_active": true, "kinetic_energy": "O 90%"}, {"frequency_cm-1": 318, "symmetry": "E1u (⊥ c)", "relative_intensity": 17, "raman_active": false, "kinetic_energy": "O 71%, Ta 28%"}, {"frequency_cm-1": 325, "symmetry": "Bg", "relative_intensity": null, "raman_active": false, "kinetic_energy": "O 98%"}, {"frequency_cm-1": 325, "symmetry": "E1g", "relative_intensity": null, "raman_active": true, "kinetic_energy": "O 89%"}, {"frequency_cm-1": 327, "symmetry": "E2g", "relative_intensity": null, "raman_active": true, "kinetic_energy": "O 79%, Ta 21%"}, {"frequency_cm-1": 328, "symmetry": "E2u", "relative_intensity": null, "raman_active": false, "kinetic_energy": "O 80%"}, {"frequency_cm-1": 336, "symmetry": "E2g", "relative_intensity": null, "raman_active": true, "kinetic_energy": "O 97%"}, {"frequency_cm-1": 340, "symmetry": "Ag", "relative_intensity": null, "raman_active": true, "kinetic_energy": "O 97%"}, {"frequency_cm-1": 351, "symmetry": "E1u (⊥ c)", "relative_intensity": 13, "raman_active": false, "kinetic_energy": "O 92%"}, {"frequency_cm-1": 354, "symmetry": "Bu", "relative_intensity": null, "raman_active": false, "kinetic_energy": "O 88%"}, {"frequency_cm-1": 363, "symmetry": "Au (∥ c)", "relative_intensity": 0, "raman_active": false, "kinetic_energy": "O 60%, Li 39%"}, {"frequency_cm-1": 398, "symmetry": "Bu", "relative_intensity": null, "raman_active": false, "kinetic_energy": "O 57%, Li 36%"}, {"frequency_cm-1": 403, "symmetry": "E2u", "relative_intensity": null, "raman_active": false, "kinetic_energy": "O 71%, Ta 20%"}, {"frequency_cm-1": 404, "symmetry": "Bg", "relative_intensity": null, "raman_active": false, "kinetic_energy": "O 87%"}, {"frequency_cm-1": 407, "symmetry": "Ag", "relative_intensity": null, "raman_active": true, "kinetic_energy": "O 95%"}, {"frequency_cm-1": 413, "symmetry": "E1u (⊥ c)", "relative_intensity": 29, "raman_active": false, "kinetic_energy": "O 68%, Ta 24%"}, {"frequency_cm-1": 425, "symmetry": "Bu", "relative_intensity": null, "raman_active": false, "kinetic_energy": "O 84%"}, {"frequency_cm-1": 427, "symmetry": "Ag", "relative_intensity": null, "raman_active": true, "kinetic_energy": "O 79%, Ta 21%"}, {"frequency_cm-1": 430, "symmetry": "Au (∥ c)", "relative_intensity": 8, "raman_active": false, "kinetic_energy": "O 64%, Li 36%"}, {"frequency_cm-1": 461, "symmetry": "E1g", "relative_intensity": null, "raman_active": true, "kinetic_energy": "O 99%"}, {"frequency_cm-1": 464, "symmetry": "Bu", "relative_intensity": null, "raman_active": false, "kinetic_energy": "O 69%, Li 19%"}, {"frequency_cm-1": 467, "symmetry": "E2g", "relative_intensity": null, "raman_active": true, "kinetic_energy": "O 98%"}, {"frequency_cm-1": 474, "symmetry": "E2u", "relative_intensity": null, "raman_active": false, "kinetic_energy": "O 97%", "motion": "stretches Ta–O"}, {"frequency_cm-1": 474, "symmetry": "E1g", "relative_intensity": null, "raman_active": true, "kinetic_energy": "O 98%", "motion": "stretches Ta–O"}, {"frequency_cm-1": 475, "symmetry": "Bg", "relative_intensity": null, "raman_active": false, "kinetic_energy": "O 96%"}, {"frequency_cm-1": 478, "symmetry": "Au (∥ c)", "relative_intensity": 0, "raman_active": false, "kinetic_energy": "O 94%"}, {"frequency_cm-1": 479, "symmetry": "Ag", "relative_intensity": null, "raman_active": true, "kinetic_energy": "O 96%"}, {"frequency_cm-1": 482, "symmetry": "Bu", "relative_intensity": null, "raman_active": false, "kinetic_energy": "O 94%"}, {"frequency_cm-1": 484, "symmetry": "E2g", "relative_intensity": null, "raman_active": true, "kinetic_energy": "O 98%", "motion": "stretches Ta–O"}, {"frequency_cm-1": 486, "symmetry": "E1u (⊥ c)", "relative_intensity": 100, "raman_active": false, "kinetic_energy": "O 98%", "motion": "stretches Ta–O"}, {"frequency_cm-1": 525, "symmetry": "Au (∥ c)", "relative_intensity": 59, "raman_active": false, "kinetic_energy": "O 93%", "motion": "stretches Ta–O"}, {"frequency_cm-1": 538, "symmetry": "E2u", "relative_intensity": null, "raman_active": false, "kinetic_energy": "O 96%", "motion": "stretches Ta–O"}, {"frequency_cm-1": 545, "symmetry": "Bg", "relative_intensity": null, "raman_active": false, "kinetic_energy": "O 98%"}, {"frequency_cm-1": 548, "symmetry": "Ag", "relative_intensity": null, "raman_active": true, "kinetic_energy": "O 97%"}, {"frequency_cm-1": 549, "symmetry": "E1g", "relative_intensity": null, "raman_active": true, "kinetic_energy": "O 100%", "motion": "stretches Ta–O"}, {"frequency_cm-1": 574, "symmetry": "E1u (⊥ c)", "relative_intensity": 39, "raman_active": false, "kinetic_energy": "O 93%", "motion": "stretches Ta–O"}, {"frequency_cm-1": 589, "symmetry": "E2g", "relative_intensity": null, "raman_active": true, "kinetic_energy": "O 100%", "motion": "stretches Ta–O"}, {"frequency_cm-1": 605, "symmetry": "Au (∥ c)", "relative_intensity": 0, "raman_active": false, "kinetic_energy": "O 99%", "motion": "stretches Ta–O"}, {"frequency_cm-1": 607, "symmetry": "Bg", "relative_intensity": null, "raman_active": false, "kinetic_energy": "O 100%", "motion": "stretches Ta–O"}, {"frequency_cm-1": 610, "symmetry": "Bu", "relative_intensity": null, "raman_active": false, "kinetic_energy": "O 73%, Li 26%", "motion": "stretches Ta–O"}, {"frequency_cm-1": 612, "symmetry": "Ag", "relative_intensity": null, "raman_active": true, "kinetic_energy": "O 100%", "motion": "stretches Ta–O"}, {"frequency_cm-1": 613, "symmetry": "Bu", "relative_intensity": null, "raman_active": false, "kinetic_energy": "O 66%, Li 33%", "motion": "stretches Ta–O and Li–O"}, {"frequency_cm-1": 635, "symmetry": "E2u", "relative_intensity": null, "raman_active": false, "kinetic_energy": "Li 82%, O 18%", "motion": "stretches Li–O"}, {"frequency_cm-1": 637, "symmetry": "Au (∥ c)", "relative_intensity": 20, "raman_active": false, "kinetic_energy": "Li 75%, O 25%", "motion": "stretches Li–O"}, {"frequency_cm-1": 639, "symmetry": "E1u (⊥ c)", "relative_intensity": 5, "raman_active": false, "kinetic_energy": "Li 78%, O 21%", "motion": "stretches Li–O"}, {"frequency_cm-1": 658, "symmetry": "E2u", "relative_intensity": null, "raman_active": false, "kinetic_energy": "O 98%", "motion": "stretches Ta–O"}, {"frequency_cm-1": 658, "symmetry": "E1g", "relative_intensity": null, "raman_active": true, "kinetic_energy": "O 99%", "motion": "stretches Ta–O"}, {"frequency_cm-1": 685, "symmetry": "E1u (⊥ c)", "relative_intensity": 16, "raman_active": false, "kinetic_energy": "O 97%", "motion": "stretches Ta–O"}, {"frequency_cm-1": 686, "symmetry": "E2g", "relative_intensity": null, "raman_active": true, "kinetic_energy": "O 99%", "motion": "stretches Ta–O"}, {"frequency_cm-1": 705, "symmetry": "E2u", "relative_intensity": null, "raman_active": false, "kinetic_energy": "O 98%", "motion": "stretches Ta–O"}, {"frequency_cm-1": 706, "symmetry": "E1g", "relative_intensity": null, "raman_active": true, "kinetic_energy": "O 99%", "motion": "stretches Ta–O"}, {"frequency_cm-1": 806, "symmetry": "Bu", "relative_intensity": null, "raman_active": false, "kinetic_energy": "O 77%, Li 18%", "motion": "stretches Ta–O"}, {"frequency_cm-1": 833, "symmetry": "Bg", "relative_intensity": null, "raman_active": false, "kinetic_energy": "O 98%", "motion": "stretches Ta–O"}, {"frequency_cm-1": 834, "symmetry": "Ag", "relative_intensity": null, "raman_active": true, "kinetic_energy": "O 99%", "motion": "stretches Ta–O"}, {"frequency_cm-1": 875, "symmetry": "E2g", "relative_intensity": null, "raman_active": true, "kinetic_energy": "O 100%", "motion": "stretches Ta–O"}, {"frequency_cm-1": 876, "symmetry": "E1u (⊥ c)", "relative_intensity": 10, "raman_active": false, "kinetic_energy": "O 99%", "motion": "stretches Ta–O"}, {"frequency_cm-1": 918, "symmetry": "E1g", "relative_intensity": null, "raman_active": true, "kinetic_energy": "O 100%", "motion": "stretches Ta–O"}, {"frequency_cm-1": 920, "symmetry": "E2u", "relative_intensity": null, "raman_active": false, "kinetic_energy": "O 99%", "motion": "stretches Ta–O"}, {"frequency_cm-1": 952, "symmetry": "Au (∥ c)", "relative_intensity": 16, "raman_active": false, "kinetic_energy": "O 96%", "motion": "stretches Ta–O"}, {"frequency_cm-1": 999, "symmetry": "Bg", "relative_intensity": null, "raman_active": false, "kinetic_energy": "O 96%", "motion": "stretches Ta–O"}]}}, "structure": {"cell": {"a": 6.243, "c": 19.921}, "sites": [["Li", "6g", 0.5, 0, 0], ["Ta", "2b", 0, 0, 0], ["Ta", "12i", 0.0289, 0.3341, 0.155], ["O", "4e", 0, 0, 0.1639], ["O", "4f", "1/3", "2/3", 0.1407], ["O", "6h", 0.0708, 0.3627, 0.25], ["O", "12i", 0.0558, 0.2903, 0.0547], ["O", "12i", 0.088, 0.4217, 0.6496]], "relaxed_in": "r²SCAN", "starting_structure": "a calculated one from the Materials Project"}, "ground_state": {"method": "r²SCAN", "program": "dft", "energy_above_hull_meV_per_atom": 66, "magnetic_order": "none"}, "notes_on_the_results": {"notes": ["No line or strength counts as a value, since the structure is unstable.", "The Born charges, as means over directions and each element's atoms, are 1.19 for Li, 7.25 for Ta and −2.86 for O. A line's dipole needn't follow from the mean Born charges, since their principal values run from 0.81 to 1.43 for Li, from 6.16 to 9.70 for Ta and from −6.07 to −1.08 for O."]}, "run_times": {"this_property": ["r²SCAN DFPT Γ-point phonons, permittivity and Born charges with their ground state (58 atoms, 32 k-points, further k-points of its own for the field's response): 4.6 min on 16 vCPUs (AMD EPYC)."]}}